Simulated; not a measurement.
{"subject": "A step of wet etching: the Ge–Si bond of GeH₃–SiH₃, attacked in water by H₂O₂ with F⁻, as an oxidant, with 3 further water molecules", "context": "The cluster is a free molecule that stands for one site of SiGe, with no lattice to hold it. The etchant is met in buffered HF with H₂O₂. Clusters and etchants are crossed systematically, so this needn't be a workable etch, and one step's rate isn't a film's etch rate.", "cluster_smiles": "[GeH3:1][SiH3:2]", "etchant_smiles": "[OH:3][OH:4].[F-]", "numbered_atoms": "1 is the centre, 2 leaves it, and 3 or an atom like it attacks, and parts from 4. Protons on N, O, S and halogens are free to move, so the names are of the starting forms.", "total_charge": -1, "method": {"search": "A learned potential (OrbMol-v2), with a correction for the solvent that we fitted to DFT, searched at random for the complexes, intermediates and saddles, with protons passing directly or by way of the other molecules. It kept only paths on which the named etchant breaks the named bond, though a water may bind the centre too, and which leave the cluster's other bonds whole. So an attack by another of the molecules, on another bond or on a capping group may be faster. Most of that search ran on a quicker network that we taught to copy the potential, which then refined the lowest. A further search sought only a 1,2-shift, in which the oxidant's O binds one end of the bond, and the other end moves on to it as the oxidant splits. All structures are closed shells, so no path by way of radicals, or of the solid's own electrons and holes, was searched.", "structures_and_vibrations": "B3LYP-D4 in PySCF, in a C-PCM continuum of water with SMD's radii (but at least 2 Å for metals), then converged the lowest candidates, followed each saddle downhill to both its ends by relaxations in short steps, and gave the vibrations, by differences of its forces. Its basis is def2-SVP on H to F, and def2-TZVP on heavier atoms without the main groups' f functions, with diffuse functions on N, chalcogens and halogens. Every structure, vibration and energy here is from DFT or beyond. ", "energies": "Final energies are single points by PySCF, in the def2-TZVPD basis with density fitting, in SMD's continuum of water at 25 °C, with SMD18's radii for Br and I and at least 2 Å for each metal. Elements past Kr have def2's scalar-relativistic core potentials, and there is no other relativity, no spin–orbit coupling and no counterpoise correction. The second continuum is C-PCM, with 1.2 times the van der Waals radii (1.32 Å for H, and at least 2.4 Å for metals) and no surface tensions. The values in a vacuum are on the same structures. There most ions with two or more negative charges don't bind their last electrons, which only the basis holds in. CCSD(T) is a composite estimate of its basis limit in a vacuum, with ωB97M-V's solvation energy added: Hartree–Fock in quadruple zeta, MP2's correlation extrapolated from triple and quadruple zeta (both by PySCF), and Psi4's DLPNO-CCSD(T) less its local MP2 in triple zeta, with its normal cut-offs, but for a tight one on pairs and looser ones on triples. The bases are jun-cc-pV(n+d)Z for H, B to F and Al to Cl, cc-pwCVnZ for the d block, and aug-cc-pwCVnZ less its highest diffuse shell for the heavier p block, with core potentials from Cu on. The d block's outer cores and the heavier p block's d shells are correlated, and other cores are frozen. On 14 small reactions of ours, the local approximation was 0.014 eV (0.6% of their mean size) from canonical CCSD(T) on average, and at most 0.04 eV (3%), and bound every complex a little too weakly.", "charges_and_bond_orders": "Charges, Wiberg's bond orders (both in intrinsic atomic orbitals) and frontier levels are ωB97M-V's in SMD. Atoms are numbered by their lines in that point's own structure, and angles are in degrees.", "free_energies": "A free energy adds to each method's energy the zero-point and thermal terms of a rigid rotor and harmonic oscillator, with Grimme's free-rotor entropy for soft modes, at 1 mol/L. Each state is the lowest arrangement that was found for it, with no symmetry number or entropy of conformers, so values are for one bond. Changes of conformer and of hydrogen bonds, the moves of protons away from an intermediate's centre or within the reactants' and products' complexes, and a metal's uptake of water are all taken to be fast.", "barriers_and_rates": "The barrier is the largest rise in free energy along the path, from the separate reactants, their complex, or any intermediate that is reached before that rise's top. B3LYP-D4, with estimated thermal terms, judges which minima off the path are so reached. But where such a minimum seemed deep enough to raise the barrier, and its way in lay within about 30 kJ/mol of that top, ωB97M-V at 25 °C settles it for all methods. Every method's barrier is along the path that is lowest by ωB97M-V, which needn't be its own lowest. Rates are Eyring's, with no tunnelling or recrossing. The continuum is that of pure water at 25 °C at every temperature, which is a rough stand-in for a hot or concentrated bath, and its own entropy is counted in the energy. Bringing molecules together costs a gas's entropy here, so a barrier from the separate reactants probably grows too fast with temperature, by roughly 15 kJ/mol in 100 K, and these rates give no reliable activation energy."}, "known_errors": "These calculations missed their check against measurements, in every method. On 31 measured rates of molecules in water, ωB97M-V's barriers are 13 kJ/mol (17%) off on average, which is over a hundredfold in rate. It orders 49 of 53 clearly different pairs of molecules' rates rightly, but its differences are about as far off as the measured ones are large. Against 19 etch rates of Si, Ge and their compounds, each taken as one site's barrier, it's 27 kJ/mol (30%) off, and orders only 16 of 21 clear pairs rightly, so it doesn't predict selectivities. Its 22 activation energies are 30 kJ/mol (51%) too low on average. No molecule tested an oxidation, fluoride's attack on Si, or any bond of Si or Ge but Si–O, and nothing tested HfO₂, ZrO₂, a low-k film or any III–V compound but AlN. For bonds of Ge, ωB97M-V rightly makes SiGe slower than Si in TMAH, but with a barrier 40 kJ/mol (46%) too high. That of Ge in H₂O₂ is 57 (83%) too high, which wrongly makes it slower than Si there, though it really etches far faster. In our oxidations by peroxides, ωB97M-V is on average 14 kJ/mol (about 12% of the barrier) above CCSD(T) at 100 highest saddles whose O–O is over 1.7 Å, by up to 49, but on average level with it at 292 shorter ones. So a barrier with a long O–O is probably too high, and its choice between two mechanisms with unlike O–O lengths is unreliable. The products' complex is the lowest oxidised form that was found, which may lie further steps beyond the last saddle. In our own tests, three new searches in place of the one, with an earlier and less thorough way of following them up, moved 102 barriers by 4 kJ/mol (6%) on average, 13 of them by over 10, and by at most 26. Converging and vibrating the structures again in a triple-zeta basis on every atom moved 21 smaller cases' barriers by 1.2 kJ/mol (1.4%) on average, and by at most 4. The forces leave out the grid's response. Adding it, on a finer grid, moved 34 structures' free energies by 0.3 kJ/mol on average (0.4% of a typical barrier), and by at most 3.", "separate_reactants": {"about": "The zero of every level is the cluster alone at 1 mol/L, and the etchant together with its waters at 1 mol/L, each in the continuum. That leaves out the coming together of F⁻ and H₂O₂ from a dilute bath, whose free energy is −6 kJ/mol by ωB97M-V at 1 mol/L, from three waters round each. The etchant's waters are arranged as in a further search, for forms with fewer hydrogen bonds, whose softer vibrations lower the free energy. ", "cluster": {"centre": "Ge2", "centre's_charge": 0.23, "centre's_neighbours": [{"atoms": "Ge2–Si1", "group": "SiH₃, which leaves", "length_ang": 2.39, "bond_order": 1.01, "charge": 0.43}, {"atoms": "Ge2–H6", "group": "H", "length_ang": 1.542, "bond_order": 0.97, "charge": -0.09, "angle_from_the_leaving_atom": 111}, {"atoms": "Ge2–H7", "group": "H", "length_ang": 1.542, "bond_order": 0.97, "charge": -0.09, "angle_from_the_leaving_atom": 111}, {"atoms": "Ge2–H8", "group": "H", "length_ang": 1.542, "bond_order": 0.97, "charge": -0.09, "angle_from_the_leaving_atom": 111}], "highest_filled_eV": -10.049, "lowest_empty_eV": 1.314}, "etchant_with_its_waters": {"molecules": "H₂O₂ + F⁻ + 3 H₂O", "highest_filled_eV": -10.671, "imaginary_modes_counted_as_real_per_cm": ["10i"]}}, "mechanism": "oxidation in several steps", "lowest_path_found": [{"point": "the reactants' complex", "molecules": "GeSiH₆ + H₂O₂ + F⁻ + 3 H₂O", "free_energy_at_25_C_kJ_per_mol": {"ωB97M-V": 41.4, "PBE0-D3(BJ)": 37.9, "r²SCAN-D4": 36.9, "LC-ωPBE-D3(BJ)": 42.8, "ωB97M-V in C-PCM": 44.6}, "energy_without_thermal_terms_by_ωB97M-V_kJ_per_mol": -28.1, "centre": "Ge1", "centre's_charge": 0.22, "centre's_neighbours": [{"atoms": "Ge1–Si2", "group": "SiH₃, which leaves", "length_ang": 2.388, "bond_order": 1.01, "charge": 0.43}, {"atoms": "Ge1–H9", "group": "H", "length_ang": 1.543, "bond_order": 0.97, "charge": -0.09, "angle_from_the_leaving_atom": 111}, {"atoms": "Ge1–H10", "group": "H", "length_ang": 1.544, "bond_order": 0.97, "charge": -0.08, "angle_from_the_leaving_atom": 110}, {"atoms": "Ge1–H11", "group": "H", "length_ang": 1.541, "bond_order": 0.97, "charge": -0.08, "angle_from_the_leaving_atom": 111}]}, {"point": "saddle 1", "what": "Between the two ends of its descents, Si2–F5 forms.", "unstable_mode_per_cm": "117i", "that_mode_mostly_changes": ["Si2–F5"], "free_energy_at_25_C_kJ_per_mol": {"ωB97M-V": 65.5, "PBE0-D3(BJ)": 66.0, "r²SCAN-D4": 61.2, "LC-ωPBE-D3(BJ)": 75.2, "ωB97M-V in C-PCM": 55.9}, "energy_without_thermal_terms_by_ωB97M-V_kJ_per_mol": -8.9, "centre": "Ge1", "centre's_charge": 0.09, "centre's_neighbours": [{"atoms": "Ge1–Si2", "group": "SiH₃(F), which leaves", "length_ang": 2.452, "bond_order": 0.88, "charge": 0.59}, {"atoms": "Ge1–H9", "group": "H", "length_ang": 1.56, "bond_order": 0.97, "charge": -0.12, "angle_from_the_leaving_atom": 114}, {"atoms": "Ge1–H10", "group": "H", "length_ang": 1.56, "bond_order": 0.97, "charge": -0.12, "angle_from_the_leaving_atom": 115}, {"atoms": "Ge1–H11", "group": "H", "length_ang": 1.56, "bond_order": 0.97, "charge": -0.12, "angle_from_the_leaving_atom": 115}], "other_changing_bonds": [{"atoms": "Si2–F5", "length_ang": 2.147, "bond_order": 0.18}], "other_imaginary_modes_counted_as_real_per_cm": ["34i"]}, {"point": "intermediate 1", "what": "an intermediate with the bond whole", "molecules": "GeSiH₆F⁻ + H₂O₂ + 3 H₂O", "free_energy_at_25_C_kJ_per_mol": {"ωB97M-V": 57.5, "PBE0-D3(BJ)": 58.3, "r²SCAN-D4": 53.5, "LC-ωPBE-D3(BJ)": 70.4, "ωB97M-V in C-PCM": 48.4}, "energy_without_thermal_terms_by_ωB97M-V_kJ_per_mol": -15.6, "centre": "Ge1", "centre's_charge": 0.04, "centre's_neighbours": [{"atoms": "Ge1–Si2", "group": "SiH₃(F), which leaves", "length_ang": 2.499, "bond_order": 0.82, "charge": 0.67}, {"atoms": "Ge1–H9", "group": "H", "length_ang": 1.567, "bond_order": 0.96, "charge": -0.13, "angle_from_the_leaving_atom": 117}, {"atoms": "Ge1–H10", "group": "H", "length_ang": 1.567, "bond_order": 0.96, "charge": -0.13, "angle_from_the_leaving_atom": 116}, {"atoms": "Ge1–H11", "group": "H", "length_ang": 1.567, "bond_order": 0.96, "charge": -0.13, "angle_from_the_leaving_atom": 116}]}, {"point": "held point 1", "what": "No lower saddle was found for this part, in which Ge1–Si2 breaks. In its place this is the structure relaxed with Ge1–Si2 held apart, from which DFT falls to the bonded side when it's let go.", "force_left_on_that_bond_eV_per_ang": 0.12, "free_energy_at_25_C_kJ_per_mol": {"ωB97M-V": 72.7, "PBE0-D3(BJ)": 82.7, "r²SCAN-D4": 77.3, "LC-ωPBE-D3(BJ)": 100.7, "ωB97M-V in C-PCM": 65.1}, "energy_without_thermal_terms_by_ωB97M-V_kJ_per_mol": 10.7, "centre": "Ge1", "centre's_charge": -0.41, "centre's_neighbours": [{"atoms": "Ge1–Si2", "group": "SiH₃(F), which leaves", "length_ang": 3.906, "bond_order": 0.07, "charge": 1.07}, {"atoms": "Ge1–H9", "group": "H", "length_ang": 1.601, "bond_order": 0.97, "charge": -0.16, "angle_from_the_leaving_atom": 96}, {"atoms": "Ge1–H10", "group": "H", "length_ang": 1.601, "bond_order": 0.97, "charge": -0.16, "angle_from_the_leaving_atom": 94}, {"atoms": "Ge1–H11", "group": "H", "length_ang": 1.602, "bond_order": 0.97, "charge": -0.15, "angle_from_the_leaving_atom": 166}]}, {"point": "intermediate 2", "what": "an intermediate with the bond broken and nothing in its place", "molecules": "SiH₃F + H₂O₂ + GeH₃⁻ + 3 H₂O", "free_energy_at_25_C_kJ_per_mol": {"ωB97M-V": 67.8, "PBE0-D3(BJ)": 76.7, "r²SCAN-D4": 69.8, "LC-ωPBE-D3(BJ)": 96.2, "ωB97M-V in C-PCM": 56.6}, "energy_without_thermal_terms_by_ωB97M-V_kJ_per_mol": -2.5, "centre": "Ge1", "centre's_charge": -0.37, "centre's_neighbours": [{"atoms": "Ge1–Si2", "group": "SiH₃(F), which leaves", "length_ang": 4.206, "bond_order": 0, "charge": 1.06}, {"atoms": "Ge1–H9", "group": "H", "length_ang": 1.599, "bond_order": 0.96, "charge": -0.15, "angle_from_the_leaving_atom": 151}, {"atoms": "Ge1–H10", "group": "H", "length_ang": 1.598, "bond_order": 0.96, "charge": -0.15, "angle_from_the_leaving_atom": 57}, {"atoms": "Ge1–H11", "group": "H", "length_ang": 1.608, "bond_order": 0.94, "charge": -0.17, "angle_from_the_leaving_atom": 80}]}, {"point": "held point 2", "what": "No lower saddle was found for this part, in which Si2–O4 forms. In its place this is the structure relaxed with Si2–O3 held apart, from which DFT falls to this part's other end when it's let go. But that descent doesn't close the held bond, and stops with those atoms still 3.03 Å apart.", "force_left_on_that_bond_eV_per_ang": 0.14, "free_energy_at_25_C_kJ_per_mol": {"ωB97M-V": 66.9, "PBE0-D3(BJ)": 76.1, "r²SCAN-D4": 68.0, "LC-ωPBE-D3(BJ)": 95.2, "ωB97M-V in C-PCM": 55.0}, "energy_without_thermal_terms_by_ωB97M-V_kJ_per_mol": 6.4, "note": "By ωB97M-V, with the thermal terms, it lies under a neighbouring minimum, and so is no barrier from that side.", "centre": "Ge1", "centre's_charge": -0.39, "centre's_neighbours": [{"atoms": "Ge1–Si2", "group": "SiH₃(F), which leaves", "length_ang": 6.225, "bond_order": 0, "charge": 1.08}, {"atoms": "Ge1–H9", "group": "H", "length_ang": 1.595, "bond_order": 0.97, "charge": -0.15, "angle_from_the_leaving_atom": 141}, {"atoms": "Ge1–H10", "group": "H", "length_ang": 1.595, "bond_order": 0.97, "charge": -0.15, "angle_from_the_leaving_atom": 83}, {"atoms": "Ge1–H11", "group": "H", "length_ang": 1.595, "bond_order": 0.97, "charge": -0.15, "angle_from_the_leaving_atom": 123}], "other_changing_bonds": [{"atoms": "Si2–O3", "length_ang": 3.365, "bond_order": 0}]}, {"point": "intermediate 3", "what": "an intermediate with the bond broken and nothing in its place", "molecules": "SiH₅O₂F + GeH₃⁻ + 3 H₂O", "free_energy_at_25_C_kJ_per_mol": {"ωB97M-V": 65.1, "PBE0-D3(BJ)": 72.7, "r²SCAN-D4": 62.8, "LC-ωPBE-D3(BJ)": 93.4, "ωB97M-V in C-PCM": 52.0}, "energy_without_thermal_terms_by_ωB97M-V_kJ_per_mol": -4.1, "centre": "Ge1", "centre's_charge": -0.36, "centre's_neighbours": [{"atoms": "Ge1–Si2", "group": "SiH₃(F)(O), which leaves", "length_ang": 6.055, "bond_order": 0, "charge": 1.07}, {"atoms": "Ge1–H9", "group": "H", "length_ang": 1.596, "bond_order": 0.97, "charge": -0.15, "angle_from_the_leaving_atom": 107}, {"atoms": "Ge1–H10", "group": "H", "length_ang": 1.607, "bond_order": 0.94, "charge": -0.17, "angle_from_the_leaving_atom": 112}, {"atoms": "Ge1–H11", "group": "H", "length_ang": 1.596, "bond_order": 0.96, "charge": -0.15, "angle_from_the_leaving_atom": 143}]}, {"point": "saddle 2", "what": "Between the two ends of its descents, Ge1–O4 forms and O3–O4 breaks.", "unstable_mode_per_cm": "567i", "that_mode_mostly_changes": ["O3–O4", "Ge1–O4"], "free_energy_at_25_C_kJ_per_mol": {"ωB97M-V": 113.4, "PBE0-D3(BJ)": 110.4, "r²SCAN-D4": 75.1, "LC-ωPBE-D3(BJ)": 155.6, "ωB97M-V in C-PCM": 100.3}, "energy_without_thermal_terms_by_ωB97M-V_kJ_per_mol": 50.2, "centre": "Ge1", "centre's_charge": -0.3, "centre's_neighbours": [{"atoms": "Ge1–Si2", "group": "SiH₃(F)(O), which leaves", "length_ang": 5.413, "bond_order": 0, "charge": 1.07}, {"atoms": "Ge1–O4", "group": "OH(O)", "length_ang": 2.837, "bond_order": 0.19, "charge": -0.42, "hydrogen_bonds_accepted": 1, "angle_from_the_leaving_atom": 24}, {"atoms": "Ge1–H9", "group": "H", "length_ang": 1.586, "bond_order": 0.96, "charge": -0.14, "angle_from_the_leaving_atom": 111}, {"atoms": "Ge1–H10", "group": "H", "length_ang": 1.592, "bond_order": 0.95, "charge": -0.15, "angle_from_the_leaving_atom": 117}, {"atoms": "Ge1–H11", "group": "H", "length_ang": 1.583, "bond_order": 0.97, "charge": -0.14, "angle_from_the_leaving_atom": 129}], "other_changing_bonds": [{"atoms": "O3–O4", "length_ang": 1.619, "bond_order": 0.83}]}, {"point": "the products' complex", "molecules": "GeSiH₆O + F⁻ + 4 H₂O", "free_energy_at_25_C_kJ_per_mol": {"ωB97M-V": -383.8, "PBE0-D3(BJ)": -365.1, "r²SCAN-D4": -377.1, "LC-ωPBE-D3(BJ)": -374.2, "ωB97M-V in C-PCM": -379.0}, "energy_without_thermal_terms_by_ωB97M-V_kJ_per_mol": -459.2, "centre": "Ge1", "centre's_charge": 0.81, "centre's_neighbours": [{"atoms": "Ge1–Si2", "group": "SiH₃(O), which leaves", "length_ang": 3.181, "bond_order": 0, "charge": 1.01}, {"atoms": "Ge1–O4", "group": "O(Si)", "length_ang": 1.841, "bond_order": 0.67, "charge": -0.96, "hydrogen_bonds_accepted": 2}, {"atoms": "Ge1–H9", "group": "H", "length_ang": 1.536, "bond_order": 0.94, "charge": -0.09}, {"atoms": "Ge1–H10", "group": "H", "length_ang": 1.533, "bond_order": 0.94, "charge": -0.09}, {"atoms": "Ge1–H11", "group": "H", "length_ang": 1.529, "bond_order": 0.95, "charge": -0.09}], "imaginary_modes_counted_as_real_per_cm": ["28i"]}], "barrier": {"at_25_C_kJ_per_mol": {"ωB97M-V": 113.4, "PBE0-D3(BJ)": 110.4, "r²SCAN-D4": 77.3, "LC-ωPBE-D3(BJ)": 155.6, "ωB97M-V in C-PCM": 100.3}, "range_over_the_methods_kJ_per_mol": 78.3, "that_range_as_percent_of_ωB97M-V's_barrier": 69, "by_ωB97M-V_it_runs": "from the separate reactants to saddle 2", "its_parts_by_ωB97M-V_kJ_per_mol": {"energy_in_a_vacuum": -6.8, "the_continuum": 57.0, "zero_point_energy": 4.5, "thermal_enthalpy": -3.8, "minus_T_times_entropy": 62.5}, "the_same_rise_by_the_structures'_B3LYP-D4_kJ_per_mol": 112.6}, "rates": [{"celsius": 25, "barrier_by_ωB97M-V_kJ_per_mol": 113.4, "log10_of_the_rate_per_second_with_1_mol_per_L_of_etchant_with_its_parts_together": {"ωB97M-V": -7.1, "PBE0-D3(BJ)": -6.6, "r²SCAN-D4": -0.7, "LC-ωPBE-D3(BJ)": -14.5, "ωB97M-V in C-PCM": -4.8}}, {"celsius": 80, "barrier_by_ωB97M-V_kJ_per_mol": 124.4, "log10_of_the_rate_per_second_with_1_mol_per_L_of_etchant_with_its_parts_together": {"ωB97M-V": -5.5, "PBE0-D3(BJ)": -5.1, "r²SCAN-D4": -0.1, "LC-ωPBE-D3(BJ)": -11.8, "ωB97M-V in C-PCM": -3.6}}], "net_reaction": {"about": "That bond's reaction with the neutral reagent, between separate molecules in the continuum with no explicit water, each at 1 mol/L but for water, which is pure. The path's own products may differ from these, as by taking up water. Against eight measured equilibria, ωB97M-V's net reactions are 28 kJ/mol (109%) too favourable for the four in which HF replaces a borate's OH, and 6 (47%) off on average for the rest.", "smiles": "OO + [SiH3][GeH3] >> O + [SiH3][O][GeH3]", "free_energy_at_25_C_kJ_per_mol": {"ωB97M-V": -427.3, "PBE0-D3(BJ)": -405.8, "r²SCAN-D4": -416.5, "LC-ωPBE-D3(BJ)": -420.4, "CCSD(T)": -434.1, "ωB97M-V in C-PCM": -424.4}, "energy_without_thermal_terms_by_ωB97M-V_kJ_per_mol": -441.3}, "other_saddles_or_held_points": {"about": "These are the structures' own B3LYP-D4 energies, with no thermal terms, above the reactants' complex. None is on the paths above.", "list": [{"between": ["intermediate 2", "an intermediate with the bond broken and nothing in its place"], "is_a_saddle": false, "energy_kJ_per_mol": 54.1, "changing_bonds_ang": ["Si–O 3.37"]}, {"between": ["the reactants' complex", "an intermediate with the bond whole"], "is_a_saddle": true, "energy_kJ_per_mol": 54.6, "changing_bonds_ang": ["Si–O 2.26", "O–H 1.39", "F–H 1.11", "O–H 1.08", "O–H 1.25"]}, {"between": ["intermediate 3", "an intermediate with the bond broken and nothing in its place"], "is_a_saddle": true, "energy_kJ_per_mol": 59.1, "changing_bonds_ang": ["Si–O 3.61", "Si–O 3.48"]}, {"between": ["the products' complex", "an intermediate with the bond whole"], "is_a_saddle": true, "energy_kJ_per_mol": 73.8, "changing_bonds_ang": ["Ge–Si 2.51", "Ge–O 2.62", "O–O 1.63", "O–H 1.28", "F–H 1.08"]}, {"between": ["the reactants' complex", "the products' complex"], "is_a_saddle": true, "energy_kJ_per_mol": 91.4, "changing_bonds_ang": ["Ge–Si 2.56", "Ge–O 2.58", "Si–O 2.93", "O–O 1.71"]}, {"between": ["the products' complex", "intermediate 1"], "is_a_saddle": true, "energy_kJ_per_mol": 92.1, "changing_bonds_ang": ["Ge–Si 3.28", "Ge–O 2.68", "Si–O 3.67", "O–O 1.61"]}]}, "starts_in_the_search": 31150, "series": ["Ge–SiH₃, with H or SiH₃ on the centre, in which what changes is the number of SiH₃ groups on the centre", "Ge–SiH₃, with H or OH on the centre, in which what changes is the number of OH groups on the centre", "Ge–SiH₃, with H or F on the centre, in which what changes is the number of F groups on the centre", "MH₃–M′H₃, in which what changes is the elements M and M′", "GeH₃–SiH₃ with each etchant"], "structures_ang": {"the separate cluster": ["Si -0.064 -1.006 -0.659", "Ge 0.063 0.990 0.649", "H -1.444 -1.201 -1.174", "H 0.865 -0.924 -1.816", "H 0.305 -2.189 0.162", "H -0.323 2.220 -0.197", "H 1.495 1.201 1.182", "H -0.896 0.911 1.854"], "the reactants' complex": ["Ge 2.491 -0.459 -0.463", "Si 1.280 1.242 -1.621", "O 0.218 1.204 2.136", "O -1.071 1.625 2.637", "F -2.169 -1.177 0.086", "O -2.591 1.325 0.453", "O -0.331 -1.407 1.866", "O -0.953 -1.780 -2.140", "H 1.758 -1.816 -0.526", "H 3.884 -0.643 -1.103", "H 2.692 -0.092 1.020", "H 1.946 2.556 -1.416", "H 1.265 0.951 -3.079", "H -0.119 1.342 -1.142", "H -2.200 1.791 -0.301", "H -1.649 1.582 1.820", "H 0.103 0.214 2.054", "H -2.444 0.349 0.261", "H -1.045 -1.364 1.162", "H 0.400 -1.892 1.455", "H -1.412 -1.546 -1.287", "H -0.050 -2.006 -1.875"], "saddle 1": ["Ge 0.478 1.587 -3.280", "Si 1.040 1.232 -0.919", "O 0.606 -1.966 2.407", "O 1.859 -1.563 1.813", "F 1.502 0.917 1.154", "O -2.368 -0.225 0.463", "O -0.900 -2.523 0.252", "O -0.731 0.604 2.509", "H -0.962 1.131 -3.672", "H 1.391 0.835 -4.296", "H 0.537 3.070 -3.758", "H 2.422 1.766 -0.934", "H 0.864 -0.237 -0.888", "H -0.024 2.078 -0.329", "H 0.062 -2.246 1.616", "H 1.709 -0.600 1.567", "H -2.280 0.387 -0.283", "H -1.818 0.168 1.189", "H -1.483 -1.721 0.247", "H -1.500 -3.275 0.367", "H -0.479 -0.303 2.773", "H 0.075 0.884 2.004"], "intermediate 1": ["Ge 0.438 1.570 -3.281", "Si 1.044 1.165 -0.891", "O 0.576 -2.011 2.360", "O 1.849 -1.651 1.784", "F 1.497 0.847 0.964", "O -2.379 -0.138 0.604", "O -0.941 -2.431 0.185", "O -0.626 0.570 2.609", "H 0.498 3.056 -3.776", "H -1.010 1.143 -3.700", "H 1.317 0.833 -4.349", "H 2.425 1.690 -1.041", "H 0.807 -0.298 -0.989", "H -0.023 2.057 -0.370", "H 0.027 -2.245 1.555", "H 1.716 -0.710 1.491", "H -1.827 0.186 1.361", "H -3.260 -0.291 0.977", "H -1.512 -1.625 0.267", "H -0.377 -2.252 -0.584", "H -0.344 -0.351 2.788", "H 0.107 0.886 2.035"], "held point 1": ["Ge 0.491 0.557 3.301", "Si -0.322 -2.090 0.546", "O 0.319 -0.022 -3.483", "O -0.596 -0.849 -2.732", "F -0.708 -3.347 -0.432", "O 2.178 0.497 -1.620", "O 0.475 1.759 0.063", "O -1.904 1.096 -1.320", "H 1.569 -0.331 4.083", "H -0.733 0.122 4.236", "H 0.809 1.894 4.124", "H -1.392 -1.089 0.384", "H 0.999 -1.604 0.111", "H -0.285 -2.641 1.917", "H 1.054 0.142 -2.824", "H -1.140 -0.178 -2.246", "H 1.601 0.950 -0.947", "H 2.454 -0.327 -1.192", "H 0.446 1.331 0.957", "H -0.393 1.557 -0.348", "H -2.610 0.762 -0.744", "H -2.312 1.812 -1.834"], "intermediate 2": ["Ge 2.332 -0.869 -0.545", "Si 0.533 2.083 1.851", "O -0.182 -0.007 -2.469", "O -0.566 1.309 -2.021", "F 1.735 2.858 2.697", "O -1.885 -2.046 -1.713", "O -1.008 -1.742 0.880", "O -1.266 0.914 0.567", "H 3.560 -1.832 -0.892", "H 3.175 0.091 0.415", "H 1.792 -1.793 0.654", "H 0.865 2.425 0.459", "H -0.682 2.724 2.388", "H 0.733 0.677 2.240", "H 0.664 -0.215 -1.939", "H -0.888 1.154 -1.091", "H -1.350 -1.281 -2.036", "H -2.808 -1.765 -1.802", "H -0.039 -1.836 0.814", "H -1.341 -1.967 -0.023", "H -2.160 1.186 0.824", "H -1.217 -0.067 0.743"], "held point 2": ["Ge -0.443 -3.058 1.994", "Si 2.403 2.176 0.192", "O -0.055 0.195 1.359", "O 0.992 0.160 0.366", "F 3.408 3.483 0.007", "O -0.461 -0.012 -1.805", "O -2.361 -1.558 -0.532", "O -1.272 2.636 -1.984", "H -1.047 -4.410 1.400", "H 1.052 -3.600 2.113", "H -0.843 -3.366 3.507", "H 2.792 1.659 1.517", "H 1.065 2.796 0.128", "H 2.767 1.332 -0.961", "H -0.241 -0.783 1.516", "H 0.470 0.092 -0.500", "H -1.814 -1.882 0.221", "H -0.808 0.904 -1.914", "H -1.210 -0.546 -1.446", "H -2.631 -2.364 -0.999", "H -1.060 3.049 -2.836", "H -0.705 3.095 -1.344"], "intermediate 3": ["Ge 2.970 -0.965 -0.687", "Si -2.007 2.477 -0.887", "O 0.016 0.213 -1.350", "O -0.052 1.390 -0.527", "F -3.419 3.348 -1.121", "O -1.490 -1.907 -0.368", "O 0.349 -2.153 1.681", "O 0.111 0.544 1.931", "H 4.057 -0.171 0.171", "H 2.832 -2.171 0.366", "H 4.031 -1.723 -1.608", "H -1.393 2.619 -2.220", "H -2.570 1.154 -0.556", "H -1.413 3.249 0.224", "H 0.986 -0.105 -1.231", "H -0.013 1.038 0.429", "H -1.041 -1.109 -0.736", "H -2.335 -1.579 -0.024", "H 1.207 -2.232 1.222", "H -0.322 -2.187 0.957", "H -0.709 0.717 2.419", "H 0.205 -0.446 1.917"], "saddle 2": ["Ge -2.705 1.047 0.195", "Si 2.612 1.653 1.014", "O 1.472 -0.043 0.848", "O -0.105 0.271 1.027", "F 3.633 3.009 1.171", "O -1.230 -1.805 -1.850", "O -1.103 -2.325 0.857", "O 1.375 -0.991 -1.615", "H -3.433 2.449 0.052", "H -3.149 0.420 -1.199", "H -3.776 0.320 1.106", "H 2.108 1.669 2.403", "H 1.757 2.220 -0.053", "H 3.684 0.698 0.637", "H 1.465 -0.426 -0.088", "H -0.403 0.805 0.242", "H -1.823 -1.034 -1.866", "H -1.257 -2.099 -0.906", "H -0.353 -2.905 1.061", "H -0.761 -1.411 0.995", "H 1.563 -0.278 -2.245", "H 0.430 -1.245 -1.784"], "the products' complex": ["Ge 0.206 -1.989 0.630", "Si 0.553 -1.783 -2.525", "O 1.174 1.475 -0.507", "O 0.187 -1.186 -1.027", "F -1.099 2.598 0.141", "O 1.724 1.245 2.241", "O -2.190 0.504 -1.011", "O -1.008 1.857 2.607", "H -0.396 -3.386 0.422", "H 1.677 -2.032 1.060", "H -0.659 -1.068 1.492", "H 0.231 -0.726 -3.512", "H -0.247 -3.001 -2.808", "H 1.995 -2.127 -2.614", "H 0.324 1.950 -0.297", "H 0.884 0.572 -0.744", "H 0.798 1.432 2.510", "H 1.669 1.287 1.260", "H -1.428 -0.104 -1.042", "H -1.821 1.319 -0.579", "H -1.088 2.147 1.650", "H -1.488 1.017 2.654"]}, "run_times": ["search by a learned potential (OrbMol-v2) plus a model of solvation, 6 runs (14 to 22 atoms): 145 to 1,099 s each on 16 vCPUs (AMD EPYC, Intel Xeon).", "convergence of saddles, with the descents to their ends, by B3LYP-D4 in C-PCM water, in PySCF, 19 runs (22 atoms): 304 to 1,619 s each on 8 vCPUs (AMD EPYC, Intel Xeon).", "relaxation of the lowest candidates by B3LYP-D4 in C-PCM water, in PySCF, 7 runs (22 atoms): 237 to 652 s each on 8 vCPUs (AMD EPYC).", "search by a learned potential (OrbMol-v2) plus a model of solvation, 2 runs (22 atoms): 307 to 319 s each on 32 vCPUs (AMD EPYC, Intel Xeon).", "vibrations by B3LYP-D4 in C-PCM water, in PySCF, 9 runs (22 atoms): 443 to 674 s each on 16 vCPUs (AMD EPYC, Intel Xeon).", "def2-TZVPD single points in PySCF, in four functionals in SMD water, and in ωB97M-V also in C-PCM and a vacuum, 20 runs (3 to 22 atoms): 18 to 819 s each on 4 vCPUs (AMD EPYC, Intel Xeon).", "relaxed scan of a bond by B3LYP-D4 in C-PCM water, in PySCF (22 atoms): 420 s on 8 vCPUs (AMD EPYC).", "search by a learned potential (OrbMol-v2) plus a model of solvation, 4 runs (3 to 9 atoms): 10 to 168 s each on 4 vCPUs (AMD EPYC).", "relaxation of the lowest candidates by B3LYP-D4 in C-PCM water, in PySCF, 5 runs (3 to 14 atoms): 14 to 152 s each on 4 vCPUs (AMD EPYC).", "vibrations by B3LYP-D4 in C-PCM water, in PySCF, 5 runs (3 to 14 atoms): 7 to 247 s each on 4 vCPUs (AMD EPYC)."]}